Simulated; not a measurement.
{"formula": "RbPb2NpBr8", "space_group": "P2/m", "property": "magnetic ground state among collinear orders", "method": {"name": "r²SCAN+rVV10", "program": "dft", "known_error": "On compounds of Ce, Yb and the actinides in our tests, it told rightly whether a magnet has a net moment or is an antiferromagnet in 29 of 41, and gave moments to 30 of 43 that have no magnetic order."}, "notes": ["The moments are spins alone, and a site's is that within a sphere whose radius is about 0.4 of its atom's shortest bond.", "The values with spin–orbit coupling rest on a further run, with no atom moved and the spins started along c. All the others leave it out. A small change in an actinide's spin doesn't show that the coupling matters little.", "A partly filled 5f shell has several states in r²SCAN, and a calculation can end in one that is up to 0.1 eV per atom above the lowest, with another gap and another ranking of the magnetic orders.", "The moments on neptunium are the spins alone, without the orbital moment, which opposes the spin and is usually as large or larger. The real moments on neptunium, and their order, may be quite different, or they may vanish.", "r²SCAN puts the filled 5f levels of neptunium too high and the empty ones too low, so the real gap may be much wider than r²SCAN's, as it was by 1.5 to 2 eV in our tests of three dioxides.", "With spin–orbit coupling a gap in r²SCAN+rVV10 is usually too narrow, so it needn't be nearer the real one than the gap without."], "caution": "Some of these results are doubtful; see the notes after them.", "values": {"magnetic_order": "ferromagnetic", "kind_of_order_is_decided_in_this_method": false, "net_moment_μB_per_formula_unit": 4.0, "magnetisation_T": 0.1, "site_moments_μB": {"Np": 3.75}, "with_spin_orbit": {"sizes_of_spin_moments_μB": {"Np": 3.62}, "net_spin_moment_μB_per_formula_unit": 3.88}, "without_it_on_the_same_k_points": {"sizes_of_spin_moments_μB": {"Np": 3.75}, "net_spin_moment_μB_per_formula_unit": 4.0}, "list_of_orders": [{"order": "spins opposed in all of the Np–Np pairs at 6.95 Å, none at 7.03 Å and none at 9.23 Å", "energy_meV_per_magnetic_atom": -3.5}, {"order": "spins opposed in none of the Np–Np pairs at 6.95 Å, none at 7.03 Å and all at 9.23 Å", "energy_meV_per_magnetic_atom": 0.0}, {"order": "parallel spins", "energy_meV_per_magnetic_atom": 0}, {"order": "spins opposed in all of the Np–Np pairs at 6.95 Å, all at 7.03 Å and all at 9.23 Å", "energy_meV_per_magnetic_atom": 0.1}]}, "structure": {"cell": {"a": 6.949, "b": 9.227, "c": 7.031, "beta": 90.71}, "sites": [["Rb", "1a", 0, 0, 0], ["Pb", "2l", 0.5, 0.2477, 0.5], ["Np", "1b", 0, 0.5, 0], ["Br", "2m", 0.2566, 0, 0.6094], ["Br", "2n", 0.2351, 0.5, 0.6573], ["Br", "4o", 0.2612, 0.2812, 0.1408]], "relaxed_in": "r²SCAN+rVV10", "starting_structure": "a calculated one from the Alexandria database"}, "ground_state": {"method": "r²SCAN+rVV10", "program": "dft", "energy_above_hull_meV_per_atom": 88}, "notes_on_the_results": {"notes": ["By their coarse meshes of k-points, the list's energies can be several meV off.", "The magnetic order is undecided, since the lowest states are too close to rank with confidence. One of them has opposed spins and no net moment, and the values are for another.", "This is the lowest state found from eight collinear starts. The list's distances and energies, per Np, are from rougher runs with fewer k-points, on the structure relaxed from parallel spins. With the full k-points, and relaxed only where that promised a gain, the best other state lies 0.3 meV per Np higher. The list leaves out further states, from +46 up."]}}